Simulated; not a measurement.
{"formula": "C6H11N2O4P", "space_group": "C222_1", "property": "electric field gradients and quadrupole couplings", "method": {"name": "r²SCAN+rVV10", "program": "dft", "known_error": "In our tests on 74 crystals, 83 quadrupole couplings of various elements lay typically 10% from the measured ones, and within 25% four times in five, though small ones can be far off."}, "notes": ["The gradients are for atoms at rest. Vzz is the tensor's principal value of largest size. A coupling is the size of eQVzz/h, for the isotope's tabulated quadrupole moment Q (Stone, IAEA, INDC(NDS)-0833, 2021). A site's number counts its element's sites in the structure's order.", "Our tests had no ²H, and no ¹⁴N in a molecule. Where water or a CH₃, NH₃ or NH₄ group turns, a measured coupling is an average, and can be far smaller.", "The remaining notes are on the crystal's structure and ground state.", "In a crystal of molecules, the gap in r²SCAN+rVV10 was typically 35 to 45% narrower than by G₀W₀ in our tests."], "caution": "Some of these results are doubtful; see the notes after them.", "structure": {"cell": {"a": 6.039, "b": 7.397, "c": 19.107}, "sites": [["C", "8c", 0.0009, 0.1928, 0.0543], ["C", "8c", 0.0559, 0.1082, 0.1249], ["C", "8c", 0.2206, 0.3319, 0.6516], ["H", "4b", 0, 0.4452, 0.25], ["H", "8c", 0.0035, 0.3401, 0.4417], ["H", "8c", 0.0634, 0.0396, 0.8806], ["H", "8c", 0.1232, 0.1532, 0.0153], ["H", "8c", 0.1611, 0.1451, 0.4628], ["H", "8c", 0.2623, 0.1479, 0.3295], ["P", "4b", 0, 0.2566, 0.25], ["O", "8c", 0.0458, 0.3571, 0.6214], ["O", "8c", 0.2345, 0.2478, 0.7125], ["N", "8c", 0.0971, 0.16, 0.3205]], "relaxed_in": "r²SCAN+rVV10", "starting_structure": "a measured one from the Crystallography Open Database"}, "values": {"sites": {"C1": {"Vzz_1e21_V_per_m2": 1.15, "asymmetry": 0.09}, "C2": {"Vzz_1e21_V_per_m2": 2.46, "asymmetry": 0.36}, "C3": {"Vzz_1e21_V_per_m2": 3.85, "asymmetry": 0.91}, "H1": {"Vzz_1e21_V_per_m2": 1.71, "asymmetry": 0.03, "isotope": "2H", "quadrupole_coupling_size_MHz": 0.118, "highest_NQR_line_MHz": 0.089}, "H2": {"Vzz_1e21_V_per_m2": 2.71, "asymmetry": 0.03, "isotope": "2H", "quadrupole_coupling_size_MHz": 0.187, "highest_NQR_line_MHz": 0.142}, "H3": {"Vzz_1e21_V_per_m2": 2.54, "asymmetry": 0.04, "isotope": "2H", "quadrupole_coupling_size_MHz": 0.175, "highest_NQR_line_MHz": 0.133}, "H4": {"Vzz_1e21_V_per_m2": 2.84, "asymmetry": 0.02, "isotope": "2H", "quadrupole_coupling_size_MHz": 0.196, "highest_NQR_line_MHz": 0.148}, "H5": {"Vzz_1e21_V_per_m2": 2.81, "asymmetry": 0.03, "isotope": "2H", "quadrupole_coupling_size_MHz": 0.194, "highest_NQR_line_MHz": 0.147}, "H6": {"Vzz_1e21_V_per_m2": 3.27, "asymmetry": 0.19, "isotope": "2H", "quadrupole_coupling_size_MHz": 0.226, "highest_NQR_line_MHz": 0.18}, "P": {"Vzz_1e21_V_per_m2": 10.2, "asymmetry": 0.22}, "O1": {"Vzz_1e21_V_per_m2": -14.1, "asymmetry": 0.15, "isotope": "17O", "quadrupole_coupling_size_MHz": 8.73, "highest_NQR_line_MHz": 2.61}, "O2": {"Vzz_1e21_V_per_m2": 11.6, "asymmetry": 0.15, "isotope": "17O", "quadrupole_coupling_size_MHz": 7.15, "highest_NQR_line_MHz": 2.14}, "N": {"Vzz_1e21_V_per_m2": -9.42, "asymmetry": 0.25, "Vzz_axis": "at 88° to the line to its nearest atom, an H", "isotope": "14N", "quadrupole_coupling_size_MHz": 4.66, "highest_NQR_line_MHz": 3.79}}}, "ground_state": {"method": "r²SCAN+rVV10", "program": "dft", "energy_above_hull_meV_per_atom": 243, "magnetic_order": "none"}, "notes_on_the_results": {"notes": ["By Löwdin's projections, N's p orbital along the axis of Vzz holds 1.77 electrons, and the two across it 1.28 each on average. These counts move charge from anions to cations, so they compare only between sites with like neighbours, and to about 0.03 electron. In our tests such counts followed large changes of a gradient, but not always those of about 10%.", "Where the asymmetry is near 1, Vzz's sign and axis say little.", "The remaining notes are on the crystal's structure and ground state.", "Its volume ends 8% smaller than in the measured structure from which it began. The calculation leaves out thermal and zero-point expansion.", "Another structure of this formula, in space group Pnma, made of separate C₆H₉N₂ and H₂PO₄ groups, lies 125 meV per atom below the crystal."]}, "run_times": {"this_property": ["r²SCAN+rVV10 single point with electric field gradients (48 atoms, 98 k-points): 17 s on 16 vCPUs (Intel Xeon).", "r²SCAN+rVV10 single point (48 atoms, 98 k-points): 31 s on 16 vCPUs (Intel Xeon).", "Together these used 13 vCPU-minutes."]}}